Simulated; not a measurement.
{"formula": "Zr4MnRu3", "space_group": "P4/mmm", "property": "magnetic ordering temperature, exchange couplings and magnons", "method": {"name": "r²SCAN linear response, with a classical Monte Carlo", "program": "The DFT code and UppASD 6.0.2"}, "notes": ["The spins are turned slightly, with all the electrons free to relax, and the energy is mapped on E = −Σ J e·e over pairs of unit vectors, so a positive J favours parallel spins.", "The Curie–Weiss temperature is much rougher than an ordering temperature, and can have the wrong sign where couplings compete.", "A coupling's neighbours are the number of such pairs that an atom of its first site has, on average.", "An element's sites are numbered as they come in the structure.", "The remaining notes are on the crystal's structure and ground state.", "r²SCAN can give a metal moments that are too large, or that the real one lacks, and can choose the wrong order."], "caution": "Some of these results are doubtful; see the notes after them.", "structure": {"cell": {"a": 3.246, "c": 13.353}, "sites": [["Zr", "2g", 0, 0, 0.1319], ["Zr", "2g", 0, 0, 0.377], ["Mn", "1c", 0.5, 0.5, 0], ["Ru", "1d", 0.5, 0.5, 0.5], ["Ru", "2h", 0.5, 0.5, 0.2558]], "relaxed_in": "r²SCAN", "starting_structure": "a calculated one from the Alexandria database"}, "values": {"curie_temperature_K": 970, "mean_field_temperature_K": 1340, "curie_weiss_temperature_K": 1340, "model_keeps_the_order": true, "magnon_bandwidth_meV": 556, "mean_spins_with_what_they_induce_μB": {"Mn": 2.05}, "chief_couplings": [{"pair": "Mn–Mn", "distance_Å": 3.25, "neighbours": 4, "J_meV": 63.1}, {"pair": "Mn–Mn", "distance_Å": 6.49, "neighbours": 4, "J_meV": 14.9}, {"pair": "Mn–Mn", "distance_Å": 7.26, "neighbours": 8, "J_meV": 1.7}, {"pair": "Mn–Mn", "distance_Å": 13.35, "neighbours": 2, "J_meV": 5.7}]}, "ground_state": {"method": "r²SCAN", "program": "dft", "energy_above_hull_meV_per_atom": 38, "magnetic_order": "ferromagnetic"}, "notes_on_the_results": {"notes": ["In this calculation it is a metal. The moment on Zr1 (0.51 μB) counts as induced, and not as a spin. Induced moments are by Hirshfeld's partitioning.", "All of one atom's couplings add up to: Mn +346 meV. The model fades them out between 12 and 24 Å, and each sum is of the faded ones, though the chief couplings are given whole.", "In the model this order is stable against every small turn, so no spiral, canting or other order lies lower.", "The magnons are from linear spin-wave theory without anisotropy, and the stiffness D of ħω = Dq² is 1670 meV Å². That is an exchange stiffness A of 9.7 pJ/m. But the long waves depend too much on distant couplings for that to be given as a value. The higher magnons would be broadened by the electrons' spin flips.", "The response is on a k-mesh of 648 points, with a smearing of 0.1 eV.", "A metal's distant couplings converge slowly. In our test on 142 metals of up to 16 atoms, by the force theorem, a k-mesh 1.5 times as fine, with the couplings faded out by 36 Å, changed the mean-field temperature by a median 1%. It changed those stiffnesses and magnon speeds that we would give as values by a median 3%, and one in ten by over 14%, and it reversed the order's stability against small turns in 9 of the metals."]}, "run_times": {"this_property": ["r²SCAN single point (8 atoms, 98 k-points, spin-polarised, light settings): 13 s on 4 vCPUs (Intel Xeon).", "r²SCAN single point with exchange couplings (8 atoms, 648 k-points, spin-polarised): 5.2 min on 4 vCPUs (Intel Xeon).", "UppASD, classical Heisenberg Monte Carlo temperature scan with the model's ground state and spin waves (1 spin and 209 couplings per cell, supercells of some thousands of spins): 4.7 min on 2 vCPUs (AMD EPYC).", "Together these used 31 vCPU-minutes."]}}